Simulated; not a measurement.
{"formula": "Lu(CH3ON)2(HCO2)3", "space_group": "C2", "property": "phonon spectrum", "method": {"name": "harmonic phonons by finite displacements in r²SCAN", "program": "The DFT code for the forces and phonopy 4.13 for the dynamical matrices, with our own scripts for the force constants, their interpolation and the sums", "known_error": "In our tests of r²SCAN on insulators without moments, the highest optical frequency at Γ, without any longitudinal shift, was typically 1.3% from the measured one (91 crystals) and the entropy at 298 K 1.2% (62), with nine in ten within about 6 and 4%, but one soft polar mode was 30% too low. Those tests had phonopy's usual interpolation, and not this one, which hasn't been tested against measurement. It's least sure for the softest sound waves, which it can make too stiff or too soft, and so for the displacements, above all in layers, chains or molecules."}, "notes": ["The force constants are from frozen waves at 6 distinct wavevectors, on a superlattice that is at least 12 Å across. One further wave was calculated apart, and the interpolation doesn't use it.", "The LO–TO splitting is from Born charges and ε∞ found by perturbation theory with r²SCAN.", "The optical frequencies at Γ are without the shift of the longitudinal modes.", "The sums over the modes are given whether or not the crystal survives to each temperature, and leave out anharmonicity and thermal expansion.", "An instability between the calculated wavevectors could be missed, as could a weak one to a uniform strain.", "The Debye temperature is that of a Debye spectrum with the same mean frequency, and can lie far from the usual one, which rests on the sound waves.", "Wavevectors q are in the reciprocal axes of the conventional cell.", "The remaining notes are on the crystal's structure and ground state.", "Another structure of this formula may hold other molecules, as an isomer does, and then isn't a form of the same compound.", "The gap in r²SCAN is typically 20 to 30% too narrow, by our tests."], "caution": "The crystal's structure or ground state is in some doubt; see the notes after the results.", "structure": {"cell": {"a": 11.142, "b": 7.02, "c": 6.472, "beta": 108.87}, "sites": [["N", "4c", 0.151, 0, 0.9665], ["H", "2a", 0, 0.3938, 0], ["H", "4c", 0.0089, 0.0236, 0.6787], ["H", "4c", 0.1245, 0.8623, 0.9706], ["H", "4c", 0.1867, 0.8456, 0.3822], ["H", "4c", 0.2208, 0.0586, 0.094], ["Lu", "2b", 0, 0.4818, 0.5], ["C", "2a", 0, 0.5492, 0], ["C", "4c", 0.0873, 0.1008, 0.7954], ["C", "4c", 0.2378, 0.7782, 0.5399], ["O", "4c", 0.0037, 0.6335, 0.83], ["O", "4c", 0.111, 0.2695, 0.7627], ["O", "4c", 0.1478, 0.3156, 0.3708], ["O", "4c", 0.1743, 0.6672, 0.6187]], "relaxed_in": "r²SCAN", "starting_structure": "a measured one from the Crystallography Open Database"}, "values": {"has_imaginary_modes": false, "highest_frequency_cm-1": 3555, "optical_frequencies_at_gamma_cm-1": [77, 97, 103, 108, 120, 123, 124, 130, 143, 147, 157, 160, 172, 173, 180, 189, 193, 210, 212, 219, 226, 230, 242, 252, 260, 262, 267, 282, 289, 292, 632, 634, 634, 682, 769, 784, 798, 831, 835, 1048, 1056, 1059, 1066, 1067, 1141, 1148, 1370, 1371, 1380, 1385, 1390, 1390, 1394, 1400, 1411, 1422, 1562, 1600, 1612, 1616, 1625, 1708, 1728, 2982, 2984, 3046, 3050, 3118, 3370, 3372, 3539, 3543], "highest_longitudinal_frequency_at_gamma_cm-1": 3555, "frequencies_at_zone_boundary_cm-1": {"q = (0, 0, 1/2)": [45, 46, 60, 78, 94, 96, 105, 109, 115, 120, 134, 142, 150, 155, 175, 177, 182, 191, 200, 202, 208, 212, 218, 230, 239, 242, 252, 262, 267, 268, 274, 292, 293, 631, 637, 652, 681, 771, 783, 807, 829, 835, 1049, 1056, 1058, 1066, 1067, 1142, 1147, 1374, 1376, 1380, 1382, 1387, 1391, 1397, 1407, 1408, 1428, 1580, 1603, 1608, 1623, 1633, 1701, 1753, 2982, 2986, 3045, 3050, 3118, 3372, 3382, 3541, 3543], "q = (1/2, 1/2, 0)": [45, 50, 73, 83, 93, 97, 107, 118, 120, 132, 135, 140, 143, 157, 168, 170, 178, 184, 196, 203, 204, 209, 216, 228, 229, 247, 254, 257, 265, 277, 285, 286, 310, 631, 637, 649, 672, 778, 781, 805, 828, 836, 1048, 1056, 1059, 1066, 1067, 1144, 1145, 1374, 1378, 1380, 1380, 1387, 1392, 1396, 1402, 1413, 1422, 1561, 1603, 1613, 1627, 1639, 1716, 1751, 2983, 2984, 3046, 3050, 3118, 3371, 3374, 3539, 3551], "q = (1/2, 1/2, 1/2)": [51, 60, 65, 76, 86, 96, 114, 118, 123, 130, 137, 143, 143, 157, 161, 169, 182, 192, 198, 205, 210, 216, 220, 227, 236, 240, 242, 252, 260, 279, 284, 289, 317, 631, 636, 653, 677, 777, 782, 804, 828, 836, 1050, 1056, 1057, 1066, 1067, 1144, 1146, 1371, 1378, 1380, 1383, 1385, 1392, 1399, 1404, 1406, 1425, 1562, 1605, 1608, 1620, 1668, 1719, 1735, 2983, 2984, 3045, 3050, 3118, 3373, 3375, 3539, 3548], "q = (1, 0, 1/2)": [56, 62, 81, 85, 89, 99, 100, 113, 121, 127, 141, 142, 149, 165, 169, 172, 178, 190, 194, 205, 216, 223, 226, 229, 234, 240, 241, 247, 254, 274, 282, 291, 333, 634, 634, 659, 688, 774, 782, 798, 826, 841, 1052, 1056, 1057, 1066, 1066, 1140, 1149, 1371, 1376, 1377, 1382, 1388, 1391, 1398, 1405, 1405, 1424, 1560, 1597, 1611, 1624, 1681, 1719, 1735, 2982, 2984, 3045, 3050, 3118, 3370, 3375, 3538, 3547], "q = (1, 0, 0)": [58, 61, 72, 84, 89, 97, 107, 118, 126, 133, 134, 139, 155, 158, 160, 162, 181, 184, 198, 199, 218, 219, 221, 227, 236, 239, 245, 259, 265, 276, 279, 304, 320, 630, 638, 658, 670, 771, 783, 806, 822, 842, 1047, 1056, 1060, 1066, 1067, 1142, 1147, 1373, 1376, 1378, 1380, 1390, 1391, 1395, 1401, 1411, 1423, 1559, 1603, 1603, 1635, 1666, 1695, 1757, 2982, 2984, 3046, 3050, 3118, 3368, 3376, 3538, 3549]}, "dispersion_cm-1": {"(ζ, 0, 0)": {"ζ = 0": [0, 0, 0, 80, 97, 103, 108, 120, 124, 124, 130, 147, 147, 157, 160, 173, 175, 189, 193, 201, 211, 219, 222, 226, 235, 242, 257, 262, 267, 277, 282, 289, 310, 633, 634, 648, 682, 769, 786, 798, 835, 835, 1049, 1056, 1059, 1066, 1067, 1141, 1148, 1371, 1374, 1380, 1386, 1390, 1391, 1394, 1401, 1411, 1422, 1563, 1600, 1612, 1620, 1670, 1708, 1737, 2982, 2985, 3046, 3050, 3118, 3372, 3374, 3543, 3543], "ζ = 1/2*": [35, 44, 74, 81, 88, 98, 110, 112, 120, 130, 135, 143, 151, 154, 162, 168, 182, 191, 195, 200, 208, 216, 222, 228, 236, 244, 251, 259, 261, 280, 284, 294, 315, 631, 637, 652, 677, 770, 784, 802, 827, 840, 1048, 1056, 1059, 1066, 1067, 1141, 1148, 1371, 1375, 1378, 1384, 1390, 1391, 1395, 1401, 1411, 1423, 1561, 1601, 1606, 1629, 1668, 1701, 1748, 2982, 2985, 3046, 3050, 3118, 3370, 3375, 3540, 3547], "ζ = 1": [58, 61, 72, 84, 89, 97, 107, 118, 126, 133, 134, 139, 155, 158, 160, 162, 181, 184, 198, 199, 218, 219, 221, 227, 236, 239, 245, 259, 265, 276, 279, 304, 320, 630, 638, 658, 670, 771, 783, 806, 822, 842, 1047, 1056, 1060, 1066, 1067, 1142, 1147, 1373, 1376, 1378, 1380, 1390, 1391, 1395, 1401, 1411, 1423, 1559, 1603, 1603, 1635, 1666, 1695, 1757, 2982, 2984, 3046, 3050, 3118, 3368, 3376, 3538, 3549]}, "(0, ζ, 0)": {"ζ = 0": [0, 0, 0, 77, 98, 103, 110, 120, 123, 125, 133, 143, 147, 157, 160, 172, 180, 181, 193, 204, 210, 212, 219, 230, 233, 251, 252, 260, 267, 277, 282, 289, 292, 632, 634, 638, 683, 774, 784, 801, 831, 835, 1048, 1056, 1059, 1066, 1067, 1141, 1148, 1371, 1379, 1380, 1385, 1390, 1390, 1397, 1400, 1416, 1422, 1562, 1602, 1616, 1618, 1625, 1728, 1753, 2983, 2984, 3045, 3051, 3118, 3370, 3372, 3539, 3555], "ζ = 1/2*": [46, 65, 68, 85, 95, 96, 111, 112, 123, 127, 134, 137, 143, 159, 167, 170, 179, 184, 192, 195, 208, 212, 219, 229, 231, 242, 253, 260, 264, 282, 283, 299, 299, 631, 638, 645, 674, 779, 780, 805, 827, 836, 1048, 1056, 1059, 1066, 1067, 1144, 1145, 1374, 1378, 1380, 1381, 1388, 1391, 1398, 1400, 1414, 1422, 1560, 1603, 1613, 1628, 1637, 1715, 1753, 2983, 2983, 3046, 3050, 3118, 3370, 3375, 3539, 3553], "ζ = 1": [58, 61, 72, 84, 89, 97, 107, 118, 126, 133, 134, 139, 155, 158, 160, 162, 181, 184, 198, 199, 218, 219, 221, 227, 236, 239, 245, 259, 265, 276, 279, 304, 320, 630, 638, 658, 670, 771, 783, 806, 822, 842, 1047, 1056, 1060, 1066, 1067, 1142, 1147, 1373, 1376, 1378, 1380, 1390, 1391, 1395, 1401, 1411, 1423, 1559, 1603, 1603, 1635, 1666, 1695, 1757, 2982, 2984, 3046, 3050, 3118, 3368, 3376, 3538, 3549]}, "(0, 0, ζ)": {"ζ = 0": [0, 0, 0, 78, 97, 103, 108, 120, 124, 127, 130, 147, 147, 157, 161, 173, 175, 189, 190, 205, 210, 218, 219, 226, 242, 243, 256, 262, 264, 267, 283, 289, 293, 634, 634, 652, 682, 769, 791, 798, 831, 835, 1049, 1056, 1059, 1066, 1067, 1141, 1148, 1371, 1372, 1380, 1388, 1390, 1392, 1394, 1404, 1411, 1428, 1575, 1600, 1612, 1619, 1632, 1708, 1751, 2982, 2986, 3046, 3050, 3118, 3372, 3384, 3541, 3543], "ζ = 1/4*": [27, 30, 61, 72, 92, 103, 105, 111, 121, 124, 137, 138, 150, 154, 171, 173, 180, 194, 196, 202, 208, 212, 216, 230, 242, 245, 252, 262, 264, 269, 280, 290, 293, 632, 636, 652, 682, 770, 786, 803, 830, 835, 1049, 1056, 1058, 1066, 1067, 1141, 1148, 1371, 1375, 1379, 1385, 1389, 1391, 1396, 1405, 1410, 1428, 1578, 1601, 1610, 1621, 1632, 1704, 1752, 2982, 2986, 3046, 3050, 3118, 3372, 3383, 3541, 3543], "ζ = 1/2": [45, 46, 60, 78, 94, 96, 105, 109, 115, 120, 134, 142, 150, 155, 175, 177, 182, 191, 200, 202, 208, 212, 218, 230, 239, 242, 252, 262, 267, 268, 274, 292, 293, 631, 637, 652, 681, 771, 783, 807, 829, 835, 1049, 1056, 1058, 1066, 1067, 1142, 1147, 1374, 1376, 1380, 1382, 1387, 1391, 1397, 1407, 1408, 1428, 1580, 1603, 1608, 1623, 1633, 1701, 1753, 2982, 2986, 3045, 3050, 3118, 3372, 3382, 3541, 3543]}}, "density_of_states": {"bin_width_cm-1": 200, "percent_of_modes": [25, 19, 0, 8, 4, 9, 9, 5, 8, 0, 0, 0, 0, 0, 3, 4, 3, 3]}, "mean_frequency_cm-1": 994, "mean_frequency_by_element_cm-1": {"N": 645, "H": 1670, "Lu": 127, "C": 912, "O": 480}, "debye_temperature_of_the_mean_frequency_K": 1906, "widest_gap_cm-1": 1225, "branch_groups": [{"branches": 33, "range_cm-1": [0, 333], "kinetic_energy_percent": {"O": 51, "C": 18, "N": 11, "H": 11}}, {"branches": 4, "range_cm-1": [630, 688], "kinetic_energy_percent": {"H": 56, "O": 20, "N": 12, "C": 11}}, {"branches": 2, "range_cm-1": [769, 791], "kinetic_energy_percent": {"O": 48, "H": 30, "C": 21}}, {"branches": 1, "range_cm-1": [798, 807], "kinetic_energy_percent": {"O": 68, "C": 21, "H": 11}}, {"branches": 2, "range_cm-1": [822, 842], "kinetic_energy_percent": {"H": 52, "O": 29, "C": 17}}, {"branches": 5, "range_cm-1": [1047, 1067], "kinetic_energy_percent": {"H": 61, "C": 34}}, {"branches": 2, "range_cm-1": [1140, 1149], "kinetic_energy_percent": {"H": 60, "N": 24, "O": 16}}, {"branches": 10, "range_cm-1": [1370, 1429], "kinetic_energy_percent": {"H": 49, "O": 25, "C": 22}}, {"branches": 1, "range_cm-1": [1559, 1580], "kinetic_energy_percent": {"C": 48, "H": 32, "O": 16}}, {"branches": 4, "range_cm-1": [1597, 1688], "kinetic_energy_percent": {"C": 44, "H": 35, "O": 17}}, {"branches": 2, "range_cm-1": [1695, 1757], "kinetic_energy_percent": {"C": 59, "H": 15, "O": 15, "N": 12}}, {"branches": 2, "range_cm-1": [2982, 2986], "kinetic_energy_percent": {"H": 92}}, {"branches": 2, "range_cm-1": [3045, 3051], "kinetic_energy_percent": {"H": 92}}, {"branches": 1, "range_cm-1": [3118, 3118], "kinetic_energy_percent": {"H": 92}}, {"branches": 2, "range_cm-1": [3368, 3385], "kinetic_energy_percent": {"H": 95}}, {"branches": 2, "range_cm-1": [3538, 3555], "kinetic_energy_percent": {"H": 91}}], "zero_point_energy_meV_per_atom": 184.8, "vibrational_free_energy_meV_per_atom": {"50 K": 185, "100 K": 183, "200 K": 175, "298 K": 162, "600 K": 100, "1000 K": -23}, "vibrational_entropy_J_per_K_mol_atoms": {"50 K": 1.4, "100 K": 4.6, "200 K": 10.3, "298 K": 14.7, "600 K": 24.7, "1000 K": 34.1}, "isochoric_heat_capacity_J_per_K_mol_atoms": {"50 K": 2.8, "100 K": 6.6, "200 K": 10.0, "298 K": 12.0, "600 K": 16.7, "1000 K": 20.1}, "isochoric_specific_heat_at_298_K_J_per_g_K": 0.749, "mean_on_site_force_constant_N_per_m": {"N": 903, "H": 240, "Lu": 233, "C": 943, "O": 431}, "rms_displacement_along_one_axis_at_298_K_Å": {"N": 0.167, "H": 0.243, "Lu": 0.091, "C": 0.134, "O": 0.138}, "rms_displacement_along_one_axis_at_0_K_Å": {"N": 0.081, "H": 0.157, "Lu": 0.034, "C": 0.069, "O": 0.071}, "rms_displacement_by_axis_at_298_K_Å": {"N": {"a": 0.204, "b": 0.135, "c": 0.171}, "H": {"a": 0.274, "b": 0.235, "c": 0.241}, "Lu": {"a": 0.083, "b": 0.097, "c": 0.093}, "C": {"a": 0.139, "b": 0.138, "c": 0.128}, "O": {"a": 0.131, "b": 0.147, "c": 0.132}}}, "ground_state": {"method": "r²SCAN", "program": "dft", "energy_above_hull_meV_per_atom": 119, "magnetic_order": "none"}, "notes_on_the_results": {"notes": ["For the interpolation, each force constant, apart from the dipoles' part, which is summed by Ewald's method, is shared among its pair's periodic images, with weights that fall as the seventh power of their distance, and the shares are then adjusted to meet Born and Huang's conditions of rotational invariance and zero stress. That leaves the modes at the superlattice's own wavevectors as they were calculated.", "Calculated apart, the lowest mode is 14 cm⁻¹ at q = (0, 0, 1/8), where the interpolation gives 14.", "The zone's boundary is listed only where a wave doubles the cell. The softest mode there has 56% of its kinetic energy on Lu and 31% on O, and moves the atoms mostly along a. H moves furthest.", "The dispersion's lines are in the reciprocal axes of the conventional cell, and run from Γ up to the wave that doubles the primitive cell. A point with * is interpolated, which is least sure for the lowest branches, and can make a real mode imaginary, or an imaginary one real. At ζ = 0 the longitudinal modes have their shift for that direction.", "The remaining notes are on the crystal's structure and ground state.", "Another structure of this formula, a measured one (COD 4512642) in space group C222_1, lies 7 meV per atom below the crystal."]}, "run_times": {"this_property": ["r²SCAN single point, 79 runs (25 atoms, 48 k-points): 23 to 46 s each on 4 vCPUs (Intel Xeon), summing to 42 min.", "r²SCAN single point, 304 runs: from 7 s (50 atoms, 24 k-points) to 3.2 min (200 atoms, 12 k-points) on 16 vCPUs, summing to 2.5 h.", "r²SCAN DFPT permittivity and Born charges with their ground state (25 atoms, 48 k-points, further k-points of its own for the field's response): 22 s on 16 vCPUs (Intel Xeon).", "phonopy, phonon spectrum and thermal properties from given force constants (25 atoms): 12 s on 4 vCPUs (AMD EPYC).", "phonopy, phonon spectrum and thermal properties from given force constants (25 atoms): 87 s on 1 vCPU (Intel Xeon).", "phonopy, phonon density of states from given force constants (25 atoms): 29 s on 1 vCPU (Intel Xeon).", "phonopy, phonon dispersion from given force constants (25 atoms): 1 s on 1 vCPU (Intel Xeon).", "Together these used 43 vCPU-hours."]}}